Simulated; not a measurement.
{"formula": "La2CuAu3Ge4", "space_group": "P-4m2", "property": "Mössbauer parameters", "of": {"nucleus": "197Au"}, "method": {"name": "r²SCAN", "program": "dft", "known_error": "Those of linear gold(I) were 11 to 38% too small, and those of square-planar gold(III) up to 1.9 mm/s off, most of all where the measured one is near zero."}, "notes": ["Spin–orbit coupling is left out, which can move the gradients at and beside Au. In our tests it moved some heavy elements' by next to nothing, and Bi's in Bi₂Se₃ by over half.", "The line was fitted to shifts from −1.47 to +2.45 mm/s, so one outside that range may be further off."], "caution": "Some of these results are doubtful; see the notes after them.", "structure": {"cell": {"a": 4.41, "c": 10.511}, "sites": [["La", "2g", 0, 0.5, 0.2423], ["Cu", "1a", 0, 0, 0], ["Au", "1b", 0.5, 0.5, 0], ["Au", "2g", 0, 0.5, 0.6334], ["Ge", "1c", 0.5, 0.5, 0.5], ["Ge", "1d", 0, 0, 0.5], ["Ge", "2g", 0, 0.5, 0.8739]], "relaxed_in": "r²SCAN", "starting_structure": "a calculated one from the Alexandria database"}, "values": {"sites": {"Au1": {"isomer_shift_mm_per_s": null, "quadrupole_splitting_mm_per_s": -1.08, "Vzz_1e21_V_per_m2": -10.2, "asymmetry": 0, "Vzz_axis": "along c"}, "Au2": {"isomer_shift_mm_per_s": null, "quadrupole_splitting_mm_per_s": -0.63, "Vzz_1e21_V_per_m2": -5.92, "asymmetry": 0.0, "Vzz_axis": "along c (towards a neighbouring Ge)"}}}, "ground_state": {"method": "r²SCAN", "program": "dft", "energy_above_hull_meV_per_atom": 17, "magnetic_order": "none"}, "notes_on_the_results": {"notes": ["The parameters are for atoms at rest. Velocities are for the γ ray of 77.3 keV. The splitting has the sign of eQVzz, for the ground level's tabulated quadrupole moment Q of +547 mb (Stone, IAEA, INDC(NDS)-0833, 2021). A site's number counts its element's sites in the structure's order.", "At Au1 the isomer shift comes out as +2.71 mm/s.", "At Au2 the isomer shift comes out as +3.66 mm/s.", "At Au2, a coarser mesh of k-points changes the quadrupole splitting by 0.03 mm/s.", "By Löwdin's projections in the DFT code, Au1's d orbitals hold 9.56 electrons, and dxy + dx²−y² − (dxz + dyz)/2 − dz² is +0.02, with z along the axis of Vzz; Au2's d orbitals hold 9.51 electrons, and dxy + dx²−y² − (dxz + dyz)/2 − dz² is +0.01, with z along the axis of Vzz. These counts move charge from anions to cations, so they compare only between sites with like neighbours, and to about 0.03 electron. A positive imbalance makes Vzz more positive, but uneven p orbitals, which aren't counted, often outweigh it.", "The isomer shift is against a source in Pt, from the density at the nucleus by a straight line that is fitted to the measured shifts of 12 sites. It misses those by nearly a fifth of their range, so the shift isn't given as a value."]}, "run_times": {"this_property": ["r²SCAN single point with electric field gradients (10 atoms, 1,960 k-points): 4.7 min on 4 vCPUs (Intel Xeon).", "r²SCAN single point with electric field gradients on a coarser k-mesh as a check (10 atoms, 968 k-points): 48 s on 4 vCPUs (Intel Xeon).", "r²SCAN single point (10 atoms, 432 k-points): 51 s on 4 vCPUs (AMD EPYC).", "Together these used 25 vCPU-minutes."]}}